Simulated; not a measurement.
{"formula": "CeRh4B4", "space_group": "P4_2/nmc", "property": "relaxed structure and formation energy", "method": {"name": "r²SCAN", "program": "dft", "known_error": "On alloys and other crystals with few anions or none in our tests, it missed measured formation enthalpies by 0.05 eV per atom and volumes by 1.5% on average."}, "notes": ["A learned potential took the relaxation's first steps, and DFT finished it. No distortion of lower symmetry was looked for, except any that an order of spins or orbitals brings, so the crystal may be unstable against one.", "The hull is built from a list of measured and predicted phases of these elements, in the same method. Most of those were relaxed by a learned potential and then loosely by DFT, which in a few left the potential's cell as it was.", "In our tests the cohesive energies of 22 transition metals missed by 0.4 eV per atom on average, and a compound carries its elements' errors in proportion.", "The states at the Fermi level are averaged over about 0.1 eV.", "The formation energy is relative to fcc Ce, fcc Rh and α-rhombohedral B.", "A real form can lie above another if it is made at high pressure or temperature. DFT can also misrank two forms, as r²SCAN puts rutile above anatase, and hcp Co above bcc.", "r²SCAN leaves the 4f electron of trivalent Ce at the Fermi level, which can make an insulator a metal. A partly filled 4f shell has several states in r²SCAN, and a calculation can end in one that is up to 0.1 eV per atom above the lowest.", "The moment on Ce is the spin alone, without the orbital moment, which opposes the spin and is usually larger."], "caution": "Some of these results are doubtful; see the notes after them.", "structure": {"origin_choice": 2, "cell": {"a": 5.339, "c": 7.485}, "sites": [["Ce", "2a", 0.75, 0.25, 0.75], ["Rh", "8g", 0.25, -0.0001, 0.605], ["B", "8g", 0.25, 0.0814, 0.901]], "relaxed_in": "r²SCAN", "before_relaxation": {"source": "a calculated one from the Materials Project", "space_group": "P4_2/nmc", "origin_choice": 2, "cell": {"a": 5.352, "c": 7.507}, "sites": [["Ce", "2a", 0.75, 0.25, 0.75], ["Rh", "8g", 0.25, 0.0011, 0.6051], ["B", "8g", 0.25, 0.0827, 0.9012]]}}, "values": {"formation_energy_eV_per_atom": -0.604, "energy_above_hull_meV_per_atom": 51, "cohesive_energy_eV_per_atom": 6.21, "band_gap_eV": 0.0, "states_at_fermi_level_per_eV_per_atom": 0.61, "unenhanced_sommerfeld_coefficient_mJ_per_K2_per_mol_of_atoms": 1.44, "density_g_per_cm3": 9.26, "volume_Å3_per_atom": 11.85, "magnetic_order": "antiferromagnetic", "kind_of_order_is_decided_in_this_method": true, "net_moment_μB_per_formula_unit": 0.0, "dimensions_of_bonding": 3, "is_polar": false, "nearest_neighbours_Å": {"B–B": 1.8, "Rh–B": 2.22, "Ce–Rh": 2.97}, "neighbours": {"Ce": "12 Rh (4 at 2.97 and 8 at 3.18 Å) and 12 B (8 at 3.04 and 4 at 3.15 Å)", "Rh": "5 B (4 at 2.22 and 1 at 2.26 Å), 6 Rh (2 at 2.67, 2 at 2.88 and 2 at 3.10 Å) and 3 Ce (1 at 2.97 and 2 at 3.18 Å)", "B": "1 B at 1.80 Å, 5 Rh (4 at 2.22 and 1 at 2.26 Å) and 3 Ce (2 at 3.04 and 1 at 3.15 Å)"}, "lowest_mixture_of_other_formulas": [{"formula": "Ce2Rh9B6", "space_group": "P6/mmm", "share_of_atoms": 0.708, "formation_energy_eV_per_atom": -0.692, "structure_is_from": "the Materials Project"}, {"formula": "Ce2RhB10", "space_group": "Pbam", "share_of_atoms": 0.181, "formation_energy_eV_per_atom": -0.643, "structure_is_by_analogy": true}, {"formula": "RhB", "space_group": "P6_3/mmc", "share_of_atoms": 0.111, "formation_energy_eV_per_atom": -0.435, "structure_is_from": "the Materials Project"}], "energy_above_that_mixture_meV_per_atom": 51}, "notes_on_the_results": {"notes": ["Another structure of this formula, one built by analogy with a form of CeIr₄B₄, in space group P4_2/n, lies 37 meV per atom below the crystal. That structure has a formation energy of −0.641 eV per atom and 12.6 Å³ per atom, and is listed with 18 atoms in its primitive cell. On its own mesh of k-points, that structure's gap is zero in r²SCAN.", "The relaxed crystal is itself among the listed phases, one from the Materials Project, and the Materials Project or the COD lists a sample in its space group.", "Only some starts reach its moments, and DFT often gives such a metal moments that the real one lacks, so this one's may not be real."]}, "run_times": {"relaxation_and_ground_state": ["r²SCAN single point, 11 runs (18 atoms): from 16 s (150 k-points, light settings) to 4.3 min (150 k-points, spin-polarised, light settings) on 4 vCPUs (AMD EPYC), summing to 11 min.", "r²SCAN single point, 6 runs (36 atoms, spin-polarised): from 83 s (100 k-points, light settings) to 3.2 min (96 k-points, light settings) on 16 vCPUs (AMD EPYC), summing to 13 min.", "r²SCAN relaxation, 4 runs: from 37 s (18 atoms, 245 k-points, 6 steps) to 5.1 min (36 atoms, 5×5×5 k-mesh, spin-polarised, 6 steps) on 16 vCPUs (AMD EPYC), summing to 11 min.", "r²SCAN single point with band energies (36 atoms, 200 k-points, bands at 87 k-points, spin-polarised): 2.9 min on 16 vCPUs (AMD EPYC).", "Together these used 8.1 vCPU-hours."]}}